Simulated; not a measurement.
{"formula": "BeZnGe2As4", "space_group": "I-4", "property": "point defect", "of": {"defect": "Be vacancy"}, "method": {"name": "r²SCAN supercell at one k-point, searched from several starting structures in PBEsol, corrected for its size, and set against HSE06's band edges", "program": "VASP 6.6.1, with our DFT code for the band edges and the permittivity, and pydefect 0.10.1 for the correction"}, "notes": ["Charges from +2 to −2 were calculated, in a supercell of 48 atoms whose images lie 10.3 Å apart. There, at one mean-value k-point, away from Γ, VASP relaxed 15 defect structures with PBEsol, and then, with r²SCAN, the best at each charge that the defect held. A relaxation stops, often at its first step in the second functional, once it is predicted to gain under 4 meV more in the first or 8 meV in the second, and that gain is counted. One that runs out of steps may have up to 50 meV left. The size correction (after Kumagai and Oba) uses a static permittivity of 13.4 to 13.7 by axis.", "At a charge of 0 or above, the vacancy's holes can bond the anions around it in many ways. So further starting structures brought those anions together, or moved one towards the empty site. The most promising new structures, if any, were also relaxed in r²SCAN, and count where it finds them clearly lower. A still lower one isn't ruled out.", "Only the nearest neighbours are listed, so longer bonds may be left out."], "values": {"host_band_gap_eV": 1.3, "stable_charges": [0, -1, -2], "transition_levels": [{"charges": "0/-1", "above_valence_band_eV": 0.03, "below_conduction_band_eV": 1.28, "kind": "shallow acceptor"}, {"charges": "-1/-2", "above_valence_band_eV": 0.1, "below_conduction_band_eV": 1.2, "kind": "shallow acceptor"}], "formation_energy_with_fermi_level_at_valence_band_top_eV": {"0": 2.17, "-1": 2.2, "-2": 2.3}, "formation_energy_with_fermi_level_in_mid_gap_eV": 1.0, "growth_for_these_energies": {"favours_the_defect": "most", "chemical_potentials_from_elements_at_0_K_eV": {"Be": -0.79}, "in_equilibrium_with": ["the phases into which the crystal would decompose, in its place", "solid BeGeAs₂ from the Materials Project", "solid GeAs₂ from the Materials Project"]}, "opposite_growth": {"chemical_potentials_from_elements_at_0_K_eV": {"Be": -0.16}, "in_equilibrium_with": ["the phases into which the crystal would decompose, in its place", "elemental Ge", "solid BeGeAs₂ from the Materials Project", "solid ZnGeAs₂ from the Materials Project", "solid Zn₃As₂ from the Materials Project"], "adds_to_formation_energy_eV": 0.63}}, "structure": {"cell": {"a": 5.53, "c": 11.049}, "sites": [["Be", "2a", 0, 0, 0], ["Zn", "2c", 0, 0.5, 0.25], ["Ge", "2b", 0, 0, 0.5], ["Ge", "2d", 0, 0.5, 0.75], ["As", "8g", 0.2363, 0.2369, 0.12]], "relaxed_in": "r²SCAN", "starting_structure": "a calculated one from the Open Quantum Materials Database"}, "ground_state": {"method": "r²SCAN", "program": "our DFT code", "energy_above_hull_meV_per_atom": 9, "magnetic_order": "none"}, "notes_on_the_results": {"notes": ["Aligned by the mean electrostatic potential, HSE06's valence-band top lies 0.19 eV below r²SCAN's, and its conduction-band bottom 0.20 eV above r²SCAN's, whose gap is 0.91 eV with the supercell's settings. Unless it is said below, a deep level stays put while those edges move, so its depth changes by that edge's shift.", "The level (0/−1) is shallow: no deeper state of its hole was found by a search that began in PBEsol, and a hydrogen-like model with a calculated band mass of 0.35 free-electron masses binds it by roughly 0.026 eV. The level (−1/−2) is shallow: no deeper state of its hole was found by a search that began in PBEsol, and a hydrogen-like model with a calculated band mass of 0.35 free-electron masses binds it by roughly 0.1 eV.", "At a charge of −2, its 4 nearest As (at first 2.28 Å away) move about 0.15 Å inwards.", "At a charge of 0 it or the atoms near it can rearrange, but the best such structure that was found misses being stable by 0.13 eV where it comes nearest: one As atom nearby moves 2.0 Å, into the empty site, and then has 3 As at 2.49 to 2.55 Å.", "These energies put the crystal 9 meV per atom above its competing phases of other formulas, which is within the functional's error, so it is taken as level with them, which narrows the chemical potentials' range or fixes them.", "With the Fermi level less than 0.15 eV below the conduction-band bottom its energy is below zero, so it would form until it had pushed the Fermi level back.", "The remaining notes are on the crystal's structure and ground state.", "At its size, the gap in r²SCAN is typically 20 to 40% too narrow, by our tests, and can be under half the real one."], "on_the_method": {"known_error": "This sort of defect wasn't checked systematically, but donors' levels deeper than 0.1 eV were 0.4 eV from measured ones on average, and anion vacancies' 0.6 eV; formation energies were 0.5 eV off for Schottky and Frenkel pairs, nearly all in halides, and a like calculation of neutral oxygen vacancies was 0.8 eV off."}}, "run_times": {"this_property": ["Our DFT code, r²SCAN single point (8 atoms, 4×4×4 k-mesh): 8 s on 4 vCPUs (AMD EPYC).", "Our DFT code, HSE06 single point with band energies (8 atoms, 5×5×5 k-mesh, bands at 3 k-points): 98 s on 16 vCPUs (AMD EPYC).", "Our DFT code, r²SCAN single point with band energies (8 atoms, 128 k-points, bands at 4 k-points): 11 s on 4 vCPUs (AMD EPYC).", "Our DFT code, r²SCAN DFPT Γ-point phonons, permittivity and Born charges with their ground state (8 atoms, 128 k-points, 432-point k-mesh for the density and further k-points of its own for the field's response): 2.1 min on 16 vCPUs (AMD EPYC).", "pydefect, finite-size charge corrections, 10 runs: 2 to 3 s each on 4 vCPUs (AMD EPYC), summing to 24 s.", "Its runs, timed or not, include those on the perfect crystal, and any on an element, but not those behind its hull of competing phases."]}}